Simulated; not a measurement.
{"formula": "ZrSe2", "space_group": "P-3m1", "property": "the electronic and static permittivities, Born charges and optical vibrations at Γ", "method": {"name": "the dielectric response, starting from the crystal as relaxed in r²SCAN+D4", "program": "our DFT code", "run_in": "r²SCAN+D4", "as_run": ["Our DFT code calculated the response to a field by perturbation theory in r²SCAN, and the vibrations at Γ from displacements in r²SCAN+D4, for the relaxed crystal."], "by_quantity": ["birefringence: r²SCAN, of the electrons alone, at long wavelengths; in size", "electronic permittivity: r²SCAN", "refractive index: r²SCAN, of the electrons alone, at long wavelengths"], "in_general": "Perturbation theory gives the electronic permittivity and, except in most magnets, the Born charges. Where it can't take the ground state's functional, another stands in. Harmonic vibrations give the ions' part. Against measurements, r²SCAN's electronic permittivity was typically 5% off (HSE06's 2%), at worst 31% high or 66% low, and the top frequency 3%. Across 120 crystals, r²SCAN's static permittivity was typically 4% off below 20, and 21% above. Our DFT code gives the electrons' response and force constants. A repeat uses VASP. Our own scripts take slopes where runs give only forces or Berry phases, impose symmetry and sum rules, find the modes, and apply Gonze and Lee's formulas.", "caveats": ["In our tests r²SCAN's ε∞ was 7% above measurement in GaAs, but 29% in Cu₂O, whose band edge has d states."]}, "notes": ["Our DFT code calculated the response to a field by perturbation theory in r²SCAN, and the vibrations at Γ from displacements in r²SCAN+D4, for the relaxed crystal."], "caution": "Some of these results are doubtful; see the notes after them.", "structure": {"cell": {"a": 3.796, "c": 6.264}, "sites": [["Zr", "1a", 0, 0, 0], ["Se", "2d", "1/3", "2/3", 0.2498]], "relaxed_in": "r²SCAN+D4", "starting_structure": "a calculated one from the Materials Project"}, "values": {"electronic_permittivity": "10.31 (in r²SCAN)", "static_permittivity": 40.1, "refractive_index": "3.211 (in r²SCAN)", "birefringence": "1.062 (in r²SCAN)", "lowest_optical_vibration_at_Γ_in_cm⁻¹": 112, "highest_vibration_at_Γ_without_the_longitudinal_shift_in_cm⁻¹": 251, "highest_vibration_at_Γ_with_the_longitudinal_shift_in_cm⁻¹": 263}, "notes_on_the_results": {"notes": ["Electronic permittivity ε∞, with the ions held: 12.43 in the plane of a and b and 6.07 along c, with a mean of 10.31. Well below the gap and above the vibrations, the mean gives a refractive index of 3.211, and the birefringence is 1.062, with the lower index for a field along c. In r²SCAN, whose gaps are usually too narrow, the least direct gap is only 1.42 eV, so the index and the figures that follow from it may be too large. In our tests r²SCAN's ε∞ was 7% above measurement in GaAs, but 29% in Cu₂O, whose band edge has d states.", "Born charges in e, as means over directions: Zr +5.37 (principal values +1.86, +7.13 and +7.13), Se −2.69 (principal values −3.57, −3.57 and −0.93).", "Static permittivity, with the ions free and the cell held: 56.9 in the plane of a and b and 6.67 along c, with a mean of 40.1. Of the 29.8 that the ions add to the mean, 29.6 comes from the vibration at 112 cm⁻¹ (kinetic energy 63% Zr and 37% Se). The polar vibrations' mean frequency, weighted by what each adds and taken over inverse squares, is 112 cm⁻¹.", "Optical vibrations at Γ, without the longitudinal shift, in cm⁻¹: 112* (×2), 148 (×2), 194, 251*. Those marked * are infrared-active. The lowest one's kinetic energy is 63% Zr and 37% Se, and the highest one's 63% Zr and 37% Se. With the field that a long polar wave brings, the highest frequency in any direction is 263 cm⁻¹."], "on_the_method": {"caveats": ["In r²SCAN, whose gaps are usually too narrow, the least direct gap is only 1.42 eV, so the index and the figures that follow from it may be too large."]}}, "run_times": {"this_calculation": ["Our DFT code, r²SCAN+D4 finite-difference Γ-point phonons with their ground state (3 atoms, 320 k-points): 25 s on 4 vCPUs (Intel Xeon).", "Our DFT code, r²SCAN DFPT permittivity and Born charges with their ground state (3 atoms, 320 k-points, 1,352-point k-mesh for the density and further k-points of its own for the field's response): 68 s on 4 vCPUs (Intel Xeon).", "Together these used 6.2 vCPU-minutes."]}}